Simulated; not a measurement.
{"formula": "BaHI", "space_group": "P4/nmm", "property": "vacancy", "of": {"defect": "I vacancy", "charge": 0}, "method": {"name": "r²SCAN+rVV10 supercell, relaxed in a fixed cell", "program": "dft", "known_error": "In 25 pure metals the vacancy's energy was 0.3 eV from the measured one on average and up to 1.1 eV off, and five vacancies other than O's in compounds with a gap were 0.2 to 1.1 eV too low; no alloy or metallic compound was checked, and of magnetic compounds only two oxides, whose O vacancies were 0.3 and 0.9 eV too high."}, "notes": ["It is in a supercell of 60 atoms that repeats every 13.0 Å.", "In the compound the chemical potential of I is at most its element's, and wherever it is lower, the vacancy costs less by as much.", "Only the neutral defect was calculated, though in a crystal with a gap a charged one may cost less.", "The values leave out spin–orbit coupling.", "The remaining notes are on the crystal's structure and ground state.", "The gap in r²SCAN+rVV10 is typically 20 to 30% too narrow, by our tests."], "values": {"formation_energy_with_its_atom_put_in_its_element_eV": 3.72, "the_same_with_no_atom_moved_eV": 3.74, "element_as": "solid I₂ (space group Cmce)", "change_of_net_moment_muB": 1.0}, "structure": {"origin_choice": 2, "cell": {"a": 4.713, "c": 7.689}, "sites": [["Ba", "2c", 0.25, 0.25, 0.1731], ["H", "2a", 0.75, 0.25, 0], ["I", "2c", 0.25, 0.25, 0.6591]], "relaxed_in": "r²SCAN+rVV10", "starting_structure": "a measured one from the Crystallography Open Database"}, "ground_state": {"method": "r²SCAN+rVV10", "program": "dft", "energy_above_hull_meV_per_atom": 0, "magnetic_order": "none"}, "notes_on_the_results": {"notes": ["Relaxing moves the nearest atoms: 4 H by 0.02 Å inwards; 6 Ba by 0.01 Å inwards on average; 4 I by 0.07 Å inwards.", "The crystal's gap in r²SCAN+rVV10 is 3.05 eV, and the vacancy leaves 1.0 electrons in it, about 2.4 eV above the valence band.", "A learned potential (PET-OMat) gave DFT its first guess, and found no other low minimum by pushing the atoms around this vacancy."]}, "run_times": {"this_property": ["The learned potential PET-OMat, relaxations of a supercell with a vacancy (59 atoms, 1 defect position): 28 s on 16 vCPUs (AMD EPYC).", "r²SCAN+rVV10 relaxation in a fixed cell, 3 runs (4 k-points, 4 steps): from 14 s (60 atoms) to 40 s (59 atoms, spin-polarised) on 16 vCPUs, summing to 75 s.", "r²SCAN+rVV10 single point, 4 runs (59 atoms, spin-polarised): from 21 s (4 k-points) to 41 s (2×2×2 k-mesh) on 16 vCPUs, summing to 1.8 min.", "r²SCAN+rVV10 single point, 2 runs (6 atoms): 4 s (40 k-points) and 6 s (80 k-points) on 4 vCPUs (AMD EPYC).", "Together these used 57 vCPU-minutes.", "Its runs, timed or not, include those on the perfect crystal, but not any shared ones behind its element's energy."]}}